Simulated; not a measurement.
{"formula": "BaAlGe", "space_group": "P2_13", "property": "Bader charges", "method": {"name": "r²SCAN, with Bader's analysis of the density", "program": "our DFT code", "known_error": "In our tests on over 100 crystals, our DFT code's and VASP's mean charges of an element differed by 0.01 e in the median, and by about 0.3 e at most, in perchlorates, where our DFT code's match a calculation with all the electrons."}, "notes": ["A Bader charge is not an oxidation state: in a salt it's usually smaller, and in an alloy it also counts how the atoms share the space.", "Our own script averages the atoms' charges, and gives any maximum of the density on a bond between two like atoms of a non-metal or metalloid to those atoms.", "Electrons between the atoms, as in an electride, count as an atom's unless the density has a maximum there."], "caution": "The crystal's structure or ground state is in some doubt; see the notes after the results.", "structure": {"cell": {"a": 7.018}, "sites": [["Ba", "4a", 0.1057, 0.1057, 0.1057], ["Al", "4a", 0.4109, 0.4109, 0.4109], ["Ge", "4a", 0.8241, 0.8241, 0.8241]], "relaxed_in": "r²SCAN", "starting_structure": "a calculated one from the Alexandria database"}, "values": {"mean_charges_e": {"Ba": 1.21, "Al": 0.88, "Ge": -2.09}, "mean_basin_volumes_Å3": {"Ba": 29.5, "Al": 18.9, "Ge": 38.0}}, "ground_state": {"method": "r²SCAN", "program": "our DFT code", "energy_above_hull_meV_per_atom": 84, "magnetic_order": "antiferromagnetic"}, "notes_on_the_results": {"notes": ["The remaining notes are on the crystal's structure and ground state.", "The crystal lies 84 meV per atom above another structure of this formula, one built by analogy with a form of BaGaGe, in space group P6_3/mmc.", "Another structure of this formula, one from the Materials Project in space group P-6m2, lies 82 meV per atom below the crystal.", "Only some starts reach its moments, and DFT often gives such a metal moments that the real one lacks, so this one's may not be real.", "In its magnetic order, a distortion strains the crystal by up to 0.4% and shifts atoms by up to 0.02 Å, which is averaged out in the structure that is given."]}, "run_times": {"this_property": ["Our DFT code, r²SCAN single point with Bader charges (24 atoms, 128 k-points, spin-polarised): 3.5 min on 16 vCPUs (Intel Xeon)."]}}